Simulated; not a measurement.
{"formula": "Y7Sn3C2", "space_group": "I4/mmm", "property": "electric field gradients and quadrupole couplings", "method": {"name": "r²SCAN", "program": "dft", "known_error": "In our tests on 74 crystals, 83 quadrupole couplings of various elements lay typically 10% from the measured ones, and within 25% four times in five, though small ones can be far off."}, "notes": ["The gradients are for atoms at rest. Vzz is the tensor's principal value of largest size. A site's number counts its element's sites in the structure's order.", "Spin–orbit coupling is left out, which can move the gradients at and beside Sn. In our tests it moved some heavy elements' by next to nothing, and Bi's in Bi₂Se₃ by over half."], "values": {"sites": {"Y1": {"Vzz_1e21_V_per_m2": -21.3, "asymmetry": 0.0}, "Y2": {"Vzz_1e21_V_per_m2": -12.5, "asymmetry": 0.0}, "Y3": {"Vzz_1e21_V_per_m2": -23.6, "asymmetry": 0.02}, "Sn1": {"Vzz_1e21_V_per_m2": -1.65, "asymmetry": 0.0}, "Sn2": {"Vzz_1e21_V_per_m2": -6.84, "asymmetry": 0.0}, "C": {"Vzz_1e21_V_per_m2": 0.5, "asymmetry": 0.0, "Vzz_axis": "along c (towards a neighbouring Y)"}}}, "structure": {"cell": {"a": 4.845, "c": 25.549}, "sites": [["Y", "2a", 0, 0, 0], ["Y", "4e", 0, 0, 0.195], ["Y", "8g", 0, 0.5, 0.0958], ["Sn", "2b", 0, 0, 0.5], ["Sn", "4e", 0, 0, 0.3188], ["C", "4e", 0, 0, 0.097]], "relaxed_in": "r²SCAN", "starting_structure": "a calculated one from the Alexandria database"}, "ground_state": {"method": "r²SCAN", "program": "dft", "energy_above_hull_meV_per_atom": 0, "magnetic_order": "none"}, "notes_on_the_results": {"notes": ["By Löwdin's projections, C's p orbital along the axis of Vzz holds 1.15 electrons, and the two across it 1.17 each on average. These counts move charge from anions to cations, so they compare only between sites with like neighbours, and to about 0.03 electron. In our tests an imbalance of under 0.2 electron followed the gradient poorly.", "At Y1, Y2, Y3, Sn1 and Sn2, a coarser mesh of k-points may change the gradient by up to a quarter, or by 0.04 × 10²¹ V/m² where it is small."]}, "run_times": {"this_property": ["r²SCAN single point with electric field gradients (12 atoms, 675 k-points): 10 s on 16 vCPUs (AMD EPYC).", "r²SCAN single point with electric field gradients (12 atoms, 288 k-points): 21 s on 4 vCPUs (AMD EPYC).", "r²SCAN single point (12 atoms, 288 k-points): 25 s on 4 vCPUs (AMD EPYC).", "Together these used 5.7 vCPU-minutes."]}}